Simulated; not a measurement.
{"formula": "C13H16S5", "space_group": "P2_1", "property": "refractive index and optical absorption", "method": {"name": "r²SCAN+rVV10 by independent particles, moved to HSE06's gap, without excitons, local fields, phonons or spin–orbit coupling", "program": "dft", "known_error": "In our tests on three crystals of molecules or rare-gas atoms the refractive index was 6 to 9% too high, partly because their relaxed cells are denser than the measured ones."}, "notes": ["Local fields, which are strong in a molecule or a molecular ion, would lower the index most along its bonds, and can halve the birefringence.", "The onsets rest on HSE06's gap, which is too narrow in such crystals, and leave out excitons, which lower a real edge and so take back much of that error, or reverse it. In our two tests, that gap lay 0.3 and 0.4 eV above the measured edge of absorption.", "Coordinates of k are in the reciprocal axes of the conventional cell.", "The remaining notes are on the crystal's structure and ground state.", "In a crystal of molecules, the gap in r²SCAN+rVV10 was typically 35 to 45% narrower than by G₀W₀ in our tests."], "values": {"refractive_index_at_long_wavelengths": 1.92, "electronic_permittivity": 3.68, "refractive_index_at_589_nm": 2.02, "refractive_index_at_589_nm_by_polarisation": {"at 31° from c": 1.75, "at 15° from a": 2.04, "along b": 2.25}, "birefringence_at_long_wavelengths": 0.354, "birefringence_at_589_nm": 0.497, "abbe_number": 7.1, "onset_of_direct_absorption_at_1_per_μm_eV": 2.85, "onset_above_band_gap_eV": 0.02, "onset_of_direct_absorption_at_10_per_μm_eV": 2.85, "direct_absorption_at_589_nm_per_μm": 0, "efficiency_of_an_ideal_solar_cell_0.5_μm_thick_by_direct_absorption_percent": 5.9}, "structure": {"cell": {"a": 7.112, "b": 9.367, "c": 11.226, "beta": 106.26}, "sites": [["C", "2a", 0.0601, 0, 0.2399], ["C", "2a", 0.0736, 0.0147, 0.3779], ["C", "2a", 0.0961, 0.3925, 0.825], ["C", "2a", 0.1567, 0.2698, 0.1535], ["C", "2a", 0.1603, 0.8905, 0.5864], ["C", "2a", 0.2018, 0.8942, 0.4601], ["C", "2a", 0.2052, 0.7402, 0.4177], ["C", "2a", 0.2385, 0.1205, 0.4418], ["C", "2a", 0.2623, 0.9594, 0.2233], ["C", "2a", 0.307, 0.2126, 0.1161], ["C", "2a", 0.3786, 0.9918, 0.4596], ["C", "2a", 0.395, 0.482, 0.1538], ["C", "2a", 0.4393, 0.9759, 0.3398], ["H", "2a", 0.0121, 0.8507, 0.5763], ["H", "2a", 0.0727, 0.5314, 0.6105], ["H", "2a", 0.0648, 0.6873, 0.4085], ["H", "2a", 0.0721, 0.2899, 0.7773], ["H", "2a", 0.0915, 0.3762, 0.9204], ["H", "2a", 0.1749, 0.9939, 0.6326], ["H", "2a", 0.2222, 0.1625, 0.5287], ["H", "2a", 0.2428, 0.4298, 0.8271], ["H", "2a", 0.2439, 0.7264, 0.3312], ["H", "2a", 0.2517, 0.8466, 0.1971], ["H", "2a", 0.2611, 0.8171, 0.6484], ["H", "2a", 0.2672, 0.2089, 0.386], ["H", "2a", 0.3151, 0.6823, 0.489], ["H", "2a", 0.466, 0.3828, 0.6565], ["H", "2a", 0.5057, 0.9885, 0.5415], ["H", "2a", 0.4748, 0.5701, 0.67], ["S", "2a", 0.0446, 0.6718, 0.8384], ["S", "2a", 0.1767, 0.4509, 0.1897], ["S", "2a", 0.3146, 0.032, 0.0838], ["S", "2a", 0.4925, 0.3292, 0.109], ["S", "2a", 0.4977, 0.1402, 0.837]], "relaxed_in": "r²SCAN+rVV10", "starting_structure": "a measured one from the Crystallography Open Database"}, "ground_state": {"method": "r²SCAN+rVV10", "program": "dft", "energy_above_hull_meV_per_atom": 154, "magnetic_order": "none"}, "notes_on_the_results": {"notes": ["Every transition is moved up by 0.63 eV, which makes the least direct gap 2.85 eV, as in HSE06. The band gap in HSE06 is 2.83 eV, and without phonons nothing is absorbed between the two.", "The transition across r²SCAN+rVV10's least direct gap, at a point near k = (0.25, 0, −0.51), is weak: its Kane energy 2|p|²/m is 0.67 eV, as a mean over polarisations. No transition at that point up to 3.0 eV higher has a mean Kane energy of 1 eV. But absorption is strong just above that gap, so the transition across the least direct gap doesn't describe the edge.", "Some polarisation reaches 1 per μm at 2.85 eV, and at 3.07 eV all of them do, a spread of 0.21 eV. The first polarisation lies along b and the last nearly perpendicular to the ab plane, 90° apart.", "Up to 10 eV, the mean ε₂, smoothed by 0.1 eV, has peaks of 2.2 at 3.0 eV, 2.3 at 4.0 eV, 1.7 at 4.9 eV and 3.1 at 6.7 eV.", "Sunlight (AM1.5G) offers 2.8 mA/cm² above the band gap of 2.83 eV, of which a film 500 nm thick on a mirror, with no reflection at its front, absorbs 2.5. With only the radiative loss of a perfect absorber with that gap, a film's efficiency would be 5.9%."]}, "run_times": {"this_property": ["HSE06 single point with band energies (68 atoms, 16 k-points, bands at 5 k-points): 66 s on 32 vCPUs (Intel Xeon).", "r²SCAN+rVV10 single point with independent-particle optics (68 atoms, 24 k-points, 268 bands, k·p interpolation between the k-points): 2.0 min on 16 vCPUs (Intel Xeon).", "r²SCAN+rVV10 single point with independent-particle optics (68 atoms, 24 k-points, 1 k-point for the optics, 89 empty bands): 82 s on 16 vCPUs (Intel Xeon).", "Together these used 89 vCPU-minutes."]}}